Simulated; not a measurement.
{"formula": "Rb3SrNi2F9", "space_group": "P-3m1", "property": "magnetic ground state among collinear orders", "method": {"name": "r²SCAN+U (U = 2.4 eV on Ni)", "program": "dft", "known_error": "On oxides and halides with a U in our tests, it told rightly whether a magnet has a net moment or is an antiferromagnet in 158 of 184, missed measured ordered moments by 0.3 μB on average, and gave an order to 10 of 11 that really have none. Its competing phases and elements may have used any of our builds. Put on one zero, their energies agreed within 0.13 meV per atom in nine of ten, but about one magnetic run in fifty ended in another state."}, "notes": ["The moments are spins alone, and a site's is that within a sphere whose radius is about 0.4 of its atom's shortest bond.", "A label such as F2 counts that element's sites, in the structure's order.", "In our tests on five chlorides and bromides, the gap in r²SCAN with a U was up to 1.5 eV too narrow. We have tested no fluoride, whose gap may be several eV too narrow."], "caution": "Some of these results are doubtful; see the notes after them.", "values": {"magnetic_order": "antiferromagnetic", "kind_of_order_is_decided_in_this_method": true, "net_moment_μB_per_formula_unit": 0.0, "site_moments_μB": {"Ni": [1.74, -1.74], "F2": [0.03, -0.03]}, "list_of_orders": [{"order": "the ground state's order (spins opposed in all of the Ni–Ni pairs at 4.15 Å and all at 6.28 Å)", "energy_meV_per_magnetic_atom": -26}, {"order": "spins opposed in all of the Ni–Ni pairs at 4.15 Å and none at 6.28 Å", "energy_meV_per_magnetic_atom": -26}, {"order": "spins opposed in 2/3 of the Ni–Ni pairs at 4.15 Å and 1/3 at 6.28 Å", "energy_meV_per_magnetic_atom": -17.7}, {"order": "spins opposed in 2/3 of the Ni–Ni pairs at 4.15 Å and 2/3 at 6.28 Å", "energy_meV_per_magnetic_atom": -17.4}, {"order": "parallel spins", "energy_meV_per_magnetic_atom": 0}]}, "structure": {"cell": {"a": 6.002, "c": 7.511}, "sites": [["Rb", "1a", 0, 0, 0], ["Rb", "2d", "1/3", "2/3", 0.3125], ["Sr", "1b", 0, 0, 0.5], ["Ni", "2d", "1/3", "2/3", 0.8484], ["F", "3e", 0.5, 0, 0], ["F", "6i", 0.1789, 0.8211, 0.6917]], "relaxed_in": "r²SCAN+U (U = 2.4 eV on Ni)", "starting_structure": "a calculated one from the Alexandria database"}, "ground_state": {"method": "r²SCAN+U", "program": "dft", "energy_above_hull_meV_per_atom": 32}, "notes_on_the_results": {"notes": ["By their coarse meshes of k-points, the list's energies can be several meV off.", "Spins are opposed in all of the Ni–Ni pairs at 4.15 Å and in none at 6.00 Å. The spins form alternating (001) layers, 2.3 to 5.2 Å apart. The pairs that F bridges at over 140° are Ni–F–Ni at 4.15 Å (180°), all opposed.", "This is the lowest state found from nine collinear starts. The list's distances and energies, per Ni, are from rougher runs with fewer k-points, on the structure relaxed from parallel spins. With the full k-points, and relaxed only where that promised a gain, this state lies 26 meV per Ni below parallel spins. Relaxing this order promised next to no gain, so its structure is the one to which the parallel start relaxed. The list leaves out further states, from −9.0 up."]}}